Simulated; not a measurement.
{"formula": "Au4Zn2Ga", "space_group": "Cmcm", "property": "optical response and colour of a metal", "method": {"name": "r²SCAN", "program": "dft", "known_error": "In our tests on 21 metals, its reflectance near 633 nm missed the measured one by 4 percentage points in the median, but by 19 to 28 in copper, TiN and AuAl₂, and in an earlier test by 38 in VN."}, "notes": ["The spectrum is that of independent particles, without local fields or spin–orbit coupling. The free electrons' damping isn't calculated, but taken as 0.1 eV. The transitions between bands are smeared by 0.1 eV, and their lifetimes, which would smooth peaks and dips, are left out.", "A reflectance is a flat surface's at normal incidence, and the colour is that of its mirror reflection in daylight. They and ε are means over polarisations. The film is free-standing and has that mean ε, and the sunlight is AM1.5G. The sphere is far smaller than the wavelength, and a value for a range is a mean over photon energy.", "r²SCAN puts the filled d bands of Au too high, so any transitions from them begin too low, in a true metal by some tenths of an eV.", "The lowest plasmon is taken as the first energy at which ε₁ rises through zero with an ε₂ under 2, or under 5 if that zero is sharp. The strongest peak of energy loss can lie far higher. Over 8 eV ε₁ often grazes zero, so the plasmon can be many eV wide, and another zero could have counted. Its energy hasn't been tested against measurement.", "The remaining notes are on the crystal's structure and ground state.", "The crystal's structure is within 0.1 Å of space group P6_3/mmc."], "values": {"unscreened_plasma_energy_of_free_electrons_eV": 7.65, "least_unscreened_plasma_energy_over_polarisations_eV": 6.11, "polarisation_of_plasmon_and_onset": "along b", "lowest_plasmon_eV": 11.57, "interband_onset_eV": null, "reflectance_percent": {"450 nm": 73, "550 nm": 75, "633 nm": 77, "650 nm": 77}, "permittivity_at_633_nm": {"ε1": -21, "ε2": 21}, "interband_ε2": {"0.5 eV": 63, "0.75 eV": 43, "1 eV": 24, "1.25 eV": 20, "1.5 eV": 25, "2 eV": 19, "3 eV": 7.5, "5 eV": 3.7}, "plasmonic_quality_−ε1/ε2_at_633_nm": 1.0, "colour_CIELAB": {"L*": 89, "a*": 1, "b*": 2, "C*": 2}, "sunlight_absorbed_by_an_opaque_piece_percent": 22, "daylight_through_a_10_nm_film_percent": 21, "width_of_hyperbolic_range_eV": 0.0, "absorption_of_a_small_sphere_in_water_um2_per_um3": {"400 to 700 nm": 13, "700 to 1350 nm": 2.8}, "mean_interband_ε2_from_800_to_2500_nm": 32}, "structure": {"cell": {"a": 4.435, "b": 7.595, "c": 13.939}, "sites": [["Au", "4a", 0, 0, 0], ["Au", "4c", 0, 0.3358, 0.25], ["Au", "8f", 0, 0.3301, 0.6331], ["Zn", "8f", 0, 0.335, 0.0594], ["Ga", "4c", 0, 0.0009, 0.25]], "relaxed_in": "r²SCAN", "starting_structure": "a calculated one from the Alexandria database"}, "ground_state": {"method": "r²SCAN", "program": "dft", "energy_above_hull_meV_per_atom": 64, "magnetic_order": "none"}, "notes_on_the_results": {"notes": ["The free electrons' plasma energy is 7.65 eV (8.3 along a, 8.3 along b and 6.1 along c). The plasmon is given for light polarised along b, where the crystal conducts best. With the transitions between bands, the lowest plasmon lies at 11.57 eV, where that polarisation's ε₁ rises through zero and ε₂, with the free electrons' part, is 1.7.", "Up to 8 eV, the mean ε₂ of the transitions between bands has a local peak of 27 at 1.7 eV. For light polarised along b, the ε₂ of the transitions between bands is already over 1 at 0.3 eV, the lowest energy that is looked at, so no onset is given. A clear window, in which it stays under 1 just above the plasmon, is looked for only where the plasmon lies under 5 eV.", "At 633 nm, depending on the polarisation, it reflects 77% along a, 78% along b and 75% along c, a contrast of 3 points.", "Between 0.5 and 5 eV, a small sphere of it in water absorbs with its most prominent peak at 4.77 eV, where its cross-section for each volume is 116 μm² per μm³ and ε is −2.4 + 3.6i for the polarisation that absorbs most. The sphere's plasmon needs ε₁ near −3.5 and a small ε₂.", "From 6.69 eV to 7.08 eV, ε₁ is negative for one polarisation and positive for another, and that is the widest of several such stretches. But to count as hyperbolic it has to be larger in size than ε₂ in both, and no such range is 0.05 eV wide. Within that stretch it comes nearest at 6.92 eV, where ε is −0.25 + 3.9i along a, −0.25 + 3.9i along b and 0.17 + 3.8i along c."]}, "run_times": {"this_property": ["r²SCAN single point with independent-particle optics (14 atoms, 300 k-points, 75-point k-mesh for the optics, 186 bands, k·p interpolation between the k-points): 4.9 min on 4 vCPUs (Intel Xeon)."]}}